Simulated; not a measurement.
{"formula": "ZnS", "space_group": "P6_3mc", "property": "large polarons", "method": {"name": "r²SCAN, by Fröhlich's model and Feynman's solution of it, from the band masses, the Born charges and the vibrations at Γ", "program": "dft", "known_error": "In our tests on six simple semiconductors and halides, the electrons' coupling lay within 20% of the value that follows from measurements in five (listed by Devreese, arXiv:cond-mat/0004497) and was half of it in CuCl (whose measured phonon we took from memory), and holes, edges of d or f bands and compounds of Pb, Bi or Po weren't tested."}, "notes": ["Masses are in electron masses, at the polar phonons' energy from each band edge, and α is the Fröhlich coupling. The model leaves out short-range forces, which can trap a carrier whatever its α.", "The remaining notes are on the crystal's structure and ground state.", "The gap in r²SCAN is typically 20 to 30% too narrow, by our tests."], "values": {"electron_frohlich_coupling": 0.534, "electron_polaron_binding_meV": 23, "electron_polaron_mass_m_e": 0.22, "hole_frohlich_coupling": 1.13, "hole_polaron_binding_meV": 49, "hole_polaron_mass_m_e": 1.4, "mean_longitudinal_polar_phonon_meV": 42}, "structure": {"cell": {"a": 3.81, "c": 24.913}, "sites": [["Zn", "2a", 0, 0, 0], ["Zn", "2b", "1/3", "2/3", 0.1249], ["Zn", "2b", "1/3", "2/3", 0.3751], ["Zn", "2b", "1/3", "2/3", 0.75], ["S", "2a", 0, 0, 0.0937], ["S", "2b", "1/3", "2/3", 0.2186], ["S", "2b", "1/3", "2/3", 0.4688], ["S", "2b", "1/3", "2/3", 0.8438]], "relaxed_in": "r²SCAN", "starting_structure": "a measured one from the Crystallography Open Database"}, "ground_state": {"method": "r²SCAN", "program": "dft", "energy_above_hull_meV_per_atom": 0, "magnetic_order": "none"}, "notes_on_the_results": {"notes": ["ε∞ is 5.42 and ε₀ is 8.50, and 1/ε∞ − 1/ε₀, as a mean over directions, is 0.0668. The longitudinal polar modes that screen most lie at about 42 meV.", "Electrons, at Γ: the conductivity mass is 0.20, and α uses ⟨√m⟩² = 0.20. Summed over the polar modes, α is 0.53, and with a mean phonon of 42 meV the length √(ħ/2mω) is 21.3 Å. The polaron is bound by 22.8 meV, and its mass is 0.22.", "Holes, at Γ: the conductivity mass is 1.2, and α uses ⟨√m⟩² = 0.89, over 3 bands. Summed over the polar modes, α is 1.13, and with a mean phonon of 42 meV the length √(ħ/2mω) is 10.1 Å. The polaron is bound by 48.5 meV, and its mass is 1.4. By direction and band, the masses run from about 0.19 to 1.9 or more, so one mass stands for them only roughly.", "Each band within 0.12 eV of an edge is calculated out to 0.4 Å⁻¹ from it, and interpolated smoothly between the calculated directions. The conductivity mass is from the carriers' mean squared speed in those bands, by Boltzmann's weights. Their kT is set to two fifths of the phonons' energy, so that a parabolic band's current would be carried at that energy.", "For the coupling and the range of masses, a band is taken as a parabola in each direction, which understates α and the polaron's mass where it flattens further out. Where it doesn't reach the phonons' energy, the parabola is fitted where it comes nearest to that, and is rough. In the coupling, a split-off band counts by its Boltzmann factor at 300 K, or is left out if it's over 0.04 eV away and flat in some direction. A polaron's mass is the conductivity mass times the factor that Feynman's whole solution gives for the ellipsoid that best fits its band."]}, "run_times": {"this_property": ["r²SCAN DFPT Γ-point phonons, permittivity and Born charges with their ground state (16 atoms, 98 k-points, 98-point k-mesh for the density and further k-points of its own for the field's response): 97 s on 16 vCPUs (AMD EPYC).", "r²SCAN single point with band energies (16 atoms, 36 k-points, bands at 42 k-points): 23 s on 4 vCPUs (AMD EPYC).", "Together these used 27 vCPU-minutes."]}}